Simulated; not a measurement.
{"material": "amorphous SiO₂/largely crystalline HfO₂ with an oxide layer of 75% Ce and 25% Tc", "family": "dipole layers between amorphous silica and largely crystalline hafnia", "design": {"dopant": "Ce", "codopant": "Tc", "share": 25}, "added_cations_1e14_per_cm2": {"Ce": 5.44, "Tc": 1.81}, "method": "Learned potentials made this structure. NEP89 quenched the two films, and PET-MAD relaxed them, and then, with every mass set to 25 u, melted the middle of the stack at 5000 K, held it at 3200 K for 4.5 ps, cooled it to 1400 K in 9 ps and then to 100 K, and relaxed it. r²SCAN at 500 eV (PAW, Γ point, dipole correction) then relaxed it for up to 12 steps, towards 0.12 eV/Å. Atoms tagged 0 stayed where the potentials put them, and those tagged 2 moved as one body. The undoped stacks' and crystalline oxides' values were calculated beforehand in the DFT code, with the same PAW files. A threshold shift is the vacuum step of a blank, which is the same stack with a layer of HfO₂, less this stack's. In trials with Tc alone, no chain of bonds joined the silica to the hafnia in 8 of 11 cells. The shift of such a cell is that of two separate faces with the oxide between them, and not of a bonded gate stack.", "check_against_measurements": "This method missed its check: for six elements, differences between mean shifts were 0.32 V off, where 0.25 was allowed and predicting no change gives 0.44. That supports a large change's direction, and not its size. The other quantities are unchecked. No measured shift was compared for Ce. No measured shift was compared for Tc.", "limits": "There is no silicon channel, gate metal or fixed charge, and the layer was put at the interface by hand. The potentials have no explicit long-range electrostatics. PET-MAD's energies favour large dipoles more than r²SCAN's do, so it probably exaggerates differences between layers. The slab's free faces can set its gap. The melt's height is fixed by an assumed volume for each oxide, which the added thickness mostly repeats.", "note": "This is one small glass. Its step scatters from glass to glass by 0.6 to 1.2 V, depending on the layer, so only the mean of many is a prediction. A state's shares are as the DFT code divides it among the atoms, and another division would give other shares.", "zero_of_the_shifts": "The blank only adds HfO₂ to HfO₂, which should shift nothing, yet its vacuum step lies 0.26 ± 0.05 V from that of the stack with no layer, for an unknown cause. So the zero of these shifts is unsure by about that much, and those from the blank were mostly more negative than the measured ones.", "threshold_shift_of_all_cells_V": {"mean": -0.52, "standard_error": 0.061, "cells": 114, "mean_from_the_stack_with_no_layer": -0.253}, "left_out_of_the_mean_because": "the gap was under 0.2 eV", "r2SCAN": {"vacuum_step_hafnia_less_silica_eV": 0.027, "slab_gap_eV": 0.066, "highest_filled_state_shares": {"O": 0.94, "Si": 0.0, "Hf": 0.05, "Ce": 0.01, "Tc": 0.0}, "lowest_empty_state_shares": {"O": 0.04, "Si": 0.0, "Hf": 0.0, "Ce": 0.95, "Tc": 0.0}, "threshold_shift_V": -1.422, "largest_force_left_eV_per_angstrom": 0.087, "dopants": {"Ce": {"effective_coordination_number": 4.57, "oxygen_bond_angstrom": 2.198, "share_of_its_oxygens_on_Si": 0.55, "share_of_its_oxygens_on_Hf": 0.41}, "Tc": {"effective_coordination_number": 4.05, "oxygen_bond_angstrom": 1.733, "share_of_its_oxygens_on_Si": 0.22, "share_of_its_oxygens_on_Hf": 0.11}}, "Si_O_Si_bridges": 38, "oxygens_on_one_Si": 21, "O_O_bonds": 0}, "structure_from_the_learned_potentials": {"cell_angstrom": [10.5, 10.5, 30.0], "elements": "O O Si O Si O O O O O Si Si O O O O O O O Si O O Si O O O O O Si O O O O Si O Si O Si O O Si O O O Si O O O Si O Si Si Si Si Si O O O O O O O O O Si Si Si Si O Si O Si O O O Hf O O O O O O O Hf Hf O O O O O Hf Hf O O O O O O Hf Hf O O Hf O Hf O O Hf Hf O Hf Hf O O Hf O Hf O O Hf O O O O O O Hf O Hf O O Hf O O O Hf O Hf Hf O O Hf Hf O O O O O Ce Tc O Ce O Ce O O O Tc Ce O Ce O O O O O O Ce O O O", "tags": "111011001000011111000100110010101011101010011011010000000011000001111111212212121112222111212211112111111221122112221222212122221122111211222112111111111111111111111111111", "positions_angstrom": [[0.365, 0.686, 12.437], [10.331, 4.285, 9.474], [1.077, 0.616, 8.974], [2.556, 7.418, 8.575], [0.415, 9.9, 13.417], [7.979, 8.491, 15.438], [2.048, 0.667, 7.748], [3.734, 3.728, 5.815], [1.369, 9.662, 9.632], [0.396, 8.59, 7.531], [4.088, 7.032, 8.225], [5.14, 9.681, 6.696], [4.251, 5.845, 7.137], [0.638, 5.702, 11.861], [8.764, 3.115, 14.216], [7.985, 8.816, 12.675], [0.477, 7.328, 9.982], [0.337, 3.254, 11.966], [7.866, 5.01, 7.426], [4.957, 4.532, 6.499], [5.914, 10.472, 7.897], [9.213, 1.88, 10.586], [1.022, 4.642, 8.388], [4.654, 8.32, 7.435], [10.127, 0.959, 8.317], [6.247, 8.784, 9.956], [7.579, 8.41, 7.726], [7.849, 2.363, 8.165], [9.895, 4.591, 17.535], [9.134, 9.117, 5.654], [8.905, 4.88, 16.255], [1.551, 3.405, 7.476], [6.971, 4.209, 9.815], [1.189, 8.236, 8.879], [7.485, 0.63, 14.313], [0.177, 1.801, 11.327], [9.023, 6.448, 14.088], [7.139, 3.821, 8.245], [4.408, 0.806, 13.32], [9.204, 5.132, 5.283], [10.326, 4.515, 11.107], [6.347, 9.361, 5.62], [3.873, 10.435, 6.023], [2.207, 5.063, 9.445], [5.598, 7.509, 10.702], [7.524, 7.031, 5.539], [0.588, 8.51, 12.63], [1.548, 10.119, 14.544], [2.306, 0.413, 6.165], [1.316, 1.644, 10.183], [7.704, 5.474, 5.877], [7.001, 9.549, 8.721], [0.225, 5.644, 5.67], [2.143, 3.384, 5.935], [7.676, 8.526, 6.101], [5.615, 3.677, 7.716], [6.231, 4.824, 5.47], [2.024, 1.841, 5.431], [4.848, 6.562, 9.545], [8.053, 0.0, 9.405], [0.423, 7.21, 5.214], [0.58, 5.734, 7.264], [1.295, 9.807, 5.499], [1.266, 4.502, 5.106], [0.193, 8.676, 5.939], [1.341, 9.662, 16.109], [7.164, 4.917, 11.243], [8.782, 1.395, 9.095], [8.802, 4.996, 11.444], [7.812, 9.501, 14.157], [6.032, 9.371, 14.389], [5.474, 3.86, 17.929], [9.214, 6.799, 23.06], [9.542, 10.378, 19.054], [7.465, 9.552, 24.833], [5.717, 8.263, 24.454], [3.869, 0.259, 21.249], [2.219, 4.279, 22.87], [5.893, 7.858, 19.469], [3.969, 1.869, 24.892], [2.35, 7.99, 19.123], [0.066, 3.118, 17.408], [2.551, 5.46, 19.014], [9.221, 3.02, 24.458], [0.466, 0.435, 23.359], [5.723, 4.271, 22.873], [0.47, 1.869, 24.887], [6.888, 9.794, 17.633], [0.427, 4.885, 21.154], [9.538, 2.33, 19.777], [9.215, 8.264, 24.452], [9.509, 9.314, 20.804], [3.962, 9.553, 24.828], [7.466, 7.111, 24.88], [7.431, 2.764, 21.208], [1.829, 2.647, 19.647], [4.026, 5.492, 21.229], [8.574, 7.756, 20.056], [7.466, 5.68, 23.354], [9.248, 7.006, 16.025], [7.46, 10.302, 21.085], [2.432, 6.253, 15.307], [5.515, 9.51, 20.764], [2.698, 9.013, 16.644], [2.138, 9.331, 20.729], [3.964, 7.113, 24.88], [3.966, 4.308, 24.825], [2.303, 4.323, 20.618], [0.504, 1.352, 18.771], [0.462, 9.554, 24.824], [3.965, 5.682, 23.354], [7.466, 6.497, 19.245], [7.438, 5.378, 21.088], [7.471, 1.867, 24.894], [3.967, 0.435, 23.366], [0.468, 4.31, 24.821], [4.041, 6.791, 19.576], [5.72, 9.522, 22.875], [2.217, 6.802, 23.056], [5.721, 3.017, 24.46], [2.219, 1.549, 23.071], [6.486, 3.009, 18.906], [5.716, 6.796, 23.063], [0.55, 0.263, 21.226], [2.214, 9.525, 22.87], [9.219, 4.274, 22.87], [2.22, 3.021, 24.456], [5.72, 1.546, 23.078], [3.696, 1.57, 19.437], [0.574, 8.178, 21.049], [9.217, 1.55, 23.074], [7.468, 0.432, 23.367], [8.98, 4.888, 18.906], [3.93, 8.237, 21.035], [0.387, 8.293, 16.294], [2.216, 8.265, 24.449], [5.19, 6.113, 14.63], [5.866, 3.908, 20.828], [0.466, 5.684, 23.348], [7.471, 4.308, 24.828], [9.211, 9.525, 22.873], [9.1, 3.951, 20.785], [2.101, 7.164, 17.361], [0.467, 7.114, 24.875], [3.687, 3.813, 15.07], [4.089, 2.97, 20.818], [6.084, 4.354, 16.552], [4.726, 0.352, 16.068], [9.45, 1.681, 15.522], [3.649, 5.365, 14.459], [3.269, 5.225, 12.776], [7.615, 1.087, 19.087], [4.33, 7.712, 11.658], [5.874, 8.493, 16.728], [6.507, 4.328, 12.552], [4.168, 7.006, 17.456], [5.409, 0.432, 19.327], [5.5, 0.735, 14.589], [2.489, 6.525, 11.014], [4.151, 2.94, 17.969], [7.212, 4.392, 14.694], [5.52, 5.17, 19.05], [6.854, 6.552, 11.173], [8.193, 1.663, 17.01], [0.298, 5.964, 17.318], [0.673, 0.481, 16.822], [2.219, 0.204, 19.105], [9.344, 7.309, 12.157], [5.964, 2.401, 14.783], [9.542, 10.008, 14.293], [7.66, 6.946, 17.32]]}, "structure_after_r2SCAN": {"cell_angstrom": [10.5, 10.5, 30.0], "elements": "O O Si O Si O O O O O Si Si O O O O O O O Si O O Si O O O O O Si O O O O Si O Si O Si O O Si O O O Si O O O Si O Si Si Si Si Si O O O O O O O O O Si Si Si Si O Si O Si O O O Hf O O O O O O O Hf Hf O O O O O Hf Hf O O O O O O Hf Hf O O Hf O Hf O O Hf Hf O Hf Hf O O Hf O Hf O O Hf O O O O O O Hf O Hf O O Hf O O O Hf O Hf Hf O O Hf Hf O O O O O Ce Tc O Ce O Ce O O O Tc Ce O Ce O O O O O O Ce O O O", "tags": "111011001000011111000100110010101011101010011011010000000011000001111111212212121112222111212211112111111221122112221222212122221122111211222112111111111111111111111111111", "positions_angstrom": [[0.428, 0.69, 12.426], [10.333, 4.286, 9.466], [1.078, 0.618, 8.974], [2.556, 7.418, 8.575], [0.497, 9.906, 13.42], [8.107, 8.456, 15.411], [2.048, 0.667, 7.748], [3.734, 3.728, 5.815], [1.368, 9.662, 9.627], [0.396, 8.59, 7.531], [4.088, 7.032, 8.225], [5.14, 9.681, 6.696], [4.251, 5.845, 7.137], [0.672, 5.705, 11.836], [8.894, 3.075, 14.2], [8.05, 8.865, 12.676], [0.465, 7.33, 9.971], [0.344, 3.264, 11.951], [7.866, 5.01, 7.426], [4.957, 4.532, 6.499], [5.914, 10.472, 7.897], [9.229, 1.864, 10.585], [1.022, 4.642, 8.388], [4.654, 8.32, 7.435], [10.131, 0.964, 8.308], [6.253, 8.79, 9.955], [7.579, 8.41, 7.726], [7.849, 2.363, 8.165], [10.057, 4.582, 17.508], [9.134, 9.117, 5.654], [9.062, 4.877, 16.226], [1.551, 3.405, 7.476], [6.995, 4.229, 9.807], [1.189, 8.236, 8.879], [7.574, 0.647, 14.374], [0.198, 1.803, 11.324], [9.153, 6.463, 14.056], [7.139, 3.821, 8.245], [4.49, 0.705, 13.338], [9.204, 5.132, 5.283], [10.338, 4.527, 11.099], [6.347, 9.361, 5.62], [3.873, 10.435, 6.023], [2.207, 5.081, 9.435], [5.616, 7.514, 10.699], [7.524, 7.031, 5.539], [0.653, 8.526, 12.605], [1.638, 10.12, 14.537], [2.306, 0.413, 6.165], [1.327, 1.661, 10.166], [7.704, 5.474, 5.877], [7.001, 9.549, 8.721], [0.225, 5.644, 5.67], [2.143, 3.384, 5.935], [7.676, 8.526, 6.101], [5.615, 3.677, 7.716], [6.231, 4.824, 5.47], [2.024, 1.841, 5.431], [4.858, 6.578, 9.541], [8.066, -0.006, 9.39], [0.423, 7.21, 5.214], [0.58, 5.734, 7.264], [1.295, 9.807, 5.499], [1.266, 4.502, 5.106], [0.193, 8.676, 5.939], [1.458, 9.656, 16.112], [7.192, 4.93, 11.242], [8.788, 1.394, 9.094], [8.83, 5.034, 11.426], [7.889, 9.518, 14.188], [6.131, 9.366, 14.435], [5.625, 3.869, 17.944], [9.412, 6.805, 23.058], [9.703, 10.387, 19.039], [7.663, 9.558, 24.831], [5.915, 8.269, 24.451], [4.072, 0.265, 21.24], [2.417, 4.285, 22.868], [6.087, 7.88, 19.436], [4.166, 1.875, 24.89], [2.526, 7.99, 19.123], [0.221, 3.106, 17.392], [2.74, 5.463, 19.017], [9.419, 3.026, 24.456], [0.664, 0.441, 23.357], [5.92, 4.277, 22.871], [0.668, 1.875, 24.885], [7.17, 9.842, 17.586], [0.624, 4.875, 21.14], [9.725, 2.349, 19.773], [9.413, 8.27, 24.45], [9.687, 9.326, 20.803], [4.16, 9.559, 24.826], [7.664, 7.118, 24.878], [7.621, 2.775, 21.203], [2.03, 2.645, 19.658], [4.224, 5.497, 21.221], [8.791, 7.766, 20.009], [7.664, 5.686, 23.351], [9.385, 7.006, 16.03], [7.65, 10.299, 21.061], [2.577, 6.375, 15.238], [5.707, 9.513, 20.762], [2.822, 9.008, 16.625], [2.33, 9.325, 20.733], [4.162, 7.12, 24.877], [4.164, 4.315, 24.823], [2.499, 4.318, 20.625], [0.697, 1.327, 18.838], [0.66, 9.56, 24.822], [4.163, 5.688, 23.351], [7.661, 6.501, 19.248], [7.631, 5.393, 21.076], [7.668, 1.873, 24.892], [4.165, 0.441, 23.363], [0.666, 4.316, 24.819], [4.227, 6.792, 19.583], [5.918, 9.528, 22.873], [2.415, 6.808, 23.053], [5.919, 3.023, 24.458], [2.417, 1.555, 23.069], [6.653, 3.029, 18.907], [5.914, 6.802, 23.061], [0.741, 0.287, 21.172], [2.412, 9.531, 22.868], [9.417, 4.28, 22.868], [2.417, 3.027, 24.454], [5.918, 1.552, 23.076], [3.893, 1.562, 19.447], [0.757, 8.198, 21.063], [9.415, 1.556, 23.072], [7.666, 0.438, 23.364], [9.154, 4.891, 18.882], [4.127, 8.238, 21.031], [0.491, 8.306, 16.298], [2.413, 8.272, 24.447], [5.301, 6.025, 14.575], [6.056, 3.919, 20.84], [0.664, 5.69, 23.346], [7.669, 4.314, 24.826], [9.408, 9.531, 22.871], [9.295, 3.968, 20.783], [2.273, 7.16, 17.373], [0.665, 7.12, 24.873], [3.66, 3.845, 15.092], [4.291, 2.971, 20.818], [6.205, 4.358, 16.543], [4.851, 0.399, 16.102], [9.628, 1.672, 15.568], [3.724, 5.371, 14.425], [3.31, 5.236, 12.727], [7.789, 1.114, 19.074], [4.337, 7.728, 11.644], [6.035, 8.542, 16.802], [6.56, 4.341, 12.55], [4.334, 7.019, 17.442], [5.593, 0.391, 19.288], [5.593, 0.739, 14.599], [2.507, 6.531, 11.044], [4.315, 2.937, 17.968], [7.343, 4.315, 14.712], [5.69, 5.187, 19.041], [6.867, 6.564, 11.163], [8.302, 1.807, 16.977], [0.476, 5.942, 17.282], [0.812, 0.475, 16.84], [2.425, 0.196, 19.101], [9.375, 7.339, 12.172], [5.993, 2.438, 14.698], [9.632, 10.015, 14.294], [7.817, 6.951, 17.319]]}, "run_times": ["melt and quench of 2 cells with the learned potential PET-MAD, 64 runs (171 atoms): 2,659 to 7,281 s each on 4 vCPUs (AMD EPYC, Intel Xeon).", "r²SCAN relaxation, 127 runs (171 atoms): 703 to 15,956 s each on 16 vCPUs (AMD EPYC, Intel Xeon).", "HSE06 single point, 4 runs (171 atoms): 905 to 3,491 s each on 16 vCPUs (AMD EPYC, Intel Xeon).", "r²SCAN relaxation, with no result as it passed its time limit: 21,604 s on 16 vCPUs (AMD EPYC)."]}